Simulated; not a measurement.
{"formula": "Cs2I4O11", "space_group": "P2_1/c", "property": "point defect", "of": {"defect": "interstitial H"}, "method": {"name": "HSE06 supercell at one k-point, with the atoms held where r²SCAN left them after a search in PBEsol, and corrected for its size", "program": "VASP 6.6.1, with our DFT code for the band gap and the permittivities, and pydefect 0.10.1 for the correction"}, "notes": ["Charges from +1 to −1 were calculated, in a supercell of 136 atoms whose images lie 14.8 Å apart. There, at one mean-value k-point, away from Γ, VASP relaxed eleven defect structures with PBEsol, and then, with r²SCAN, the best at each charge that the defect held. A relaxation stops, often at its first step in the second functional, once it is predicted to gain under 4 meV more in the first or 8 meV in the second, and that gain is counted. One that runs out of steps may have up to 50 meV left. The size correction (after Kumagai and Oba) uses a static permittivity of 9 to 34 by axis.", "Only its likeliest places were calculated, so a lower one may have been missed. Only the nearest neighbours are listed, so longer bonds may be left out.", "The remaining notes are on the crystal's structure and ground state.", "The gap in r²SCAN is typically 20 to 30% too narrow, by our tests."], "caution": "Some of these results are doubtful; see the notes after them.", "structure": {"cell": {"a": 12.818, "b": 7.474, "c": 16.241, "beta": 121.85}, "sites": [["Cs", "4e", 0.1247, 0.2459, 0.0606], ["Cs", "4e", 0.37, 0.2474, 0.4288], ["I", "4e", 0.009, 0.5166, 0.2343], ["I", "4e", 0.2324, 0.7207, 0.731], ["I", "4e", 0.27, 0.7232, 0.4953], ["I", "4e", 0.4929, 0.037, 0.738], ["O", "4e", 0.0613, 0.7455, 0.7202], ["O", "4e", 0.0776, 0.5317, 0.8936], ["O", "4e", 0.1074, 0.1147, 0.2501], ["O", "4e", 0.1583, 0.6781, 0.6033], ["O", "4e", 0.1635, 0.548, 0.4208], ["O", "4e", 0.2371, 0.5387, 0.2347], ["O", "4e", 0.3286, 0.7066, 0.9201], ["O", "4e", 0.3867, 0.1142, 0.2433], ["O", "4e", 0.3975, 0.0349, 0.6078], ["O", "4e", 0.3979, 0.5791, 0.5774], ["O", "4e", 0.4109, 0.7452, 0.7521]], "relaxed_in": "r²SCAN", "starting_structure": "a measured one from the Crystallography Open Database"}, "values": {"host_band_gap_eV": 4.33, "stable_charges": [1, -1], "transition_levels": [{"charges": "+1/-1", "above_valence_band_eV": 2.69, "below_conduction_band_eV": 1.64}]}, "ground_state": {"method": "r²SCAN", "program": "our DFT code", "energy_above_hull_meV_per_atom": 0, "magnetic_order": "none"}, "notes_on_the_results": {"notes": ["VASP then ran HSE06 on three of the defect's structures and on the perfect cell, with the atoms held. Those are the states that were stable in r²SCAN or might become so, and the hybrid hasn't tested any other charge. The valence-band top is the perfect cell's highest level, moved by r²SCAN's step from its k-point to the true top, and the gap of 4.3 eV is HSE06's by our DFT code. These values leave out spin–orbit coupling, which narrows the ground state's gap by 0.07 eV.", "As the Fermi level rises through the gap, the defect's charge goes from +1 to −1. (+1/−1) lies 2.69 eV above the valence-band top and 1.64 eV below the conduction-band bottom. It takes more than one electron at once (negative U), and there the charge 0 lies 0.36 eV higher.", "Counting from the valence-band top, the study from r²SCAN's energies, in the same gap, has (+1/−1) at 2.73 eV.", "At a charge of +1, it has 1 O at 0.99 Å, and one O atom has moved 1.1 Å towards it. At a charge of −1, it has 1 O at 0.98 Å, and 2 O atoms have moved 1.0 to 1.1 Å off their sites.", "At a charge of 0, HSE06 leaves a force of 0.9 eV/Å, net of any in the perfect cell, on an atom of a localised state that misses being stable by 0.36 eV, so that state might gain up to some tenths of an eV by relaxing.", "HSE06 often makes so wide a gap too narrow, by a few tenths of an eV or, in the widest, by over 2 eV, so levels may lie further from one edge or both than is given, and one just inside the true gap may be missed."], "on_the_method": {"known_error": "This sort of defect wasn't checked systematically, but donors' levels deeper than 0.1 eV were 0.3 eV from measured ones on average, and anion vacancies' 0.5 eV."}}, "run_times": {"this_property": ["Our DFT code, r²SCAN single point (68 atoms, 12 k-points): 31 s on 16 vCPUs (Intel Xeon).", "Our DFT code, HSE06 single point with band energies (68 atoms, 4 k-points, bands at 2 k-points): 6.9 min on 32 vCPUs (Intel Xeon).", "Our DFT code, r²SCAN single point with band energies (68 atoms, 16 k-points, bands at 4 k-points): 35 s on 16 vCPUs (Intel Xeon).", "Our DFT code, r²SCAN DFPT Γ-point phonons, permittivity and Born charges with their ground state (68 atoms, 12 k-points, further k-points of its own for the field's response): 17 min on 16 vCPUs (Intel Xeon).", "pydefect, finite-size charge corrections, 13 runs: 2 to 4 s each on 4 vCPUs, summing to 34 s.", "Its runs, timed or not, include those on the perfect crystal, and the semilocal search for the defect's structures."]}}